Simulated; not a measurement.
{"formula": "Mg2Zr", "space_group": "I4/mmm", "property": "Bader charges", "method": {"name": "r²SCAN, with Bader's analysis of the density", "program": "our DFT code", "known_error": "In our tests on over 100 crystals, our DFT code's and VASP's mean charges of an element differed by 0.01 e in the median, and by about 0.3 e at most, in perchlorates, where our DFT code's match a calculation with all the electrons."}, "notes": ["A Bader charge is not an oxidation state: in a salt it's usually smaller, and in an alloy it also counts how the atoms share the space.", "Our own script averages the atoms' charges, and gives any maximum of the density on a bond between two like atoms of a non-metal or metalloid to those atoms.", "Electrons between the atoms, as in an electride, count as an atom's unless the density has a maximum there.", "The remaining notes are on the crystal's structure and ground state.", "r²SCAN can give a metal moments that are too large, or that the real one lacks, and can choose the wrong order."], "caution": "The crystal's structure or ground state is in some doubt; see the notes after the results.", "structure": {"cell": {"a": 3.187, "c": 13.158}, "sites": [["Mg", "4e", 0, 0, 0.3319], ["Zr", "2a", 0, 0, 0]], "relaxed_in": "r²SCAN", "starting_structure": "a calculated one from the Alexandria database"}, "values": {"mean_charges_e": {"Mg": 0.88, "Zr": -1.76}, "mean_basin_volumes_Å3": {"Mg": 12.7, "Zr": 41.5}}, "ground_state": {"method": "r²SCAN", "program": "our DFT code", "energy_above_hull_meV_per_atom": 12, "magnetic_order": "antiferromagnetic"}, "notes_on_the_results": {"notes": ["The remaining notes are on the crystal's structure and ground state.", "In its magnetic order, a distortion strains the crystal by up to 0.5% and shifts atoms by up to 0.03 Å, which is averaged out in the structure that is given."]}, "run_times": {"this_property": ["Our DFT code, r²SCAN single point with Bader charges (12 atoms, 1,152 k-points, spin-polarised): 2.4 min on 16 vCPUs (AMD EPYC)."]}}